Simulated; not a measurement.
{"formula": "BaRhCuSb2", "space_group": "P4/nmm", "property": "orbital make-up of the electronic states", "method": {"name": "r²SCAN, with Löwdin's projections of the states", "program": "our DFT code", "known_error": "In our tests on 61 crystals, our DFT code and VASP agreed within 0.05 eV on a centre and 1 point on a share nine times in ten, but another choice of orbitals often changes a share by 10 to 60% of itself, and typically moves a centre by 0.1 eV, or by 0.3 for an early metal's d and 0.7 for a metal's p."}, "notes": ["Our DFT code projects the states on free atoms' orbitals, made orthogonal by Löwdin's method, and our own script averages over energy, so counts and shares are approximate.", "A shell's centre is the mean energy of the middle 80% of its filled states, over all its element's atoms, and its marks are the means around their 10% and 90% points. Its count includes its share of the bonds, so a formally empty shell has one too.", "Energies are from the Fermi level, and states are counted down to −12 eV, or −17 for Ba 5p, Sb 5s and Sb 5p. A shell may have gaps between its marks, so its centre is a mean and needn't be a level. Weight in a distant band can pull a mark far out, and the centre too.", "Densities of states are of both spins, and are converged to about 5%, except beside narrow peaks and in dips. Those at the Fermi level are averaged over about 0.1 eV, so beside a steep edge they take in its tail.", "The rest of the states lies in shells that aren't named, such as most elements' outer s, or in no orbital, as between the atoms. Most metals' empty p shells aren't projected on, so their neighbours' counts and shares take in part of that weight.", "The empty d shell of Ba is projected on for the shares, and not for the counts.", "The d shell of Ba is wide enough to take in part of the neighbours' states, so its weight at the Fermi level can be too high.", "These states are calculated without spin–orbit coupling, which would split Ba 5p and Sb 5p."], "structure": {"origin_choice": 2, "cell": {"a": 4.721, "c": 10.569}, "sites": [["Ba", "2c", 0.25, 0.25, 0.247], ["Rh", "2a", 0.75, 0.25, 0], ["Cu", "2c", 0.25, 0.25, 0.6245], ["Sb", "2b", 0.75, 0.25, 0.5], ["Sb", "2c", 0.25, 0.25, 0.882]], "relaxed_in": "r²SCAN", "starting_structure": "a calculated one from the Open Quantum Materials Database"}, "values": {"filled_shells": {"Ba 5p": {"electrons_per_atom": 6.0, "centre_eV": -13.62, "lower_mark_eV": -13.8, "upper_mark_eV": -12.6}, "Rh 4d": {"electrons_per_atom": 8.6, "centre_eV": -2.34, "lower_mark_eV": -4.1, "upper_mark_eV": -0.8}, "Cu 3d": {"electrons_per_atom": 9.8, "centre_eV": -3.27, "lower_mark_eV": -4.1, "upper_mark_eV": -2.3}, "Sb 5s": {"electrons_per_atom": 1.7, "centre_eV": -9.72, "lower_mark_eV": -11.2, "upper_mark_eV": -4.9}, "Sb 5p": {"electrons_per_atom": 3.8, "centre_eV": -3.32, "lower_mark_eV": -5.8, "upper_mark_eV": -0.8}}, "states_at_the_fermi_level_per_eV_per_atom": 0.59, "mean_states_per_eV_per_atom_in_ranges_from_the_fermi_level": {"−1.5 to 0 eV": 0.5, "−0.3 to 0 eV": 0.74, "0 to 0.3 eV": 0.53, "0 to 1.5 eV": 0.41}, "shares_at_the_fermi_level_percent": {"Rh 4d": 42, "Sb 5p": 29, "Ba 5d": 16, "Cu 3d": 3, "Sb 5s": 3, "the rest": 7}, "states_at_the_fermi_level_per_eV_per_atom_of_its_element": {"Ba 5d": 0.48, "Rh 4d": 1.22, "Cu 3d": 0.082, "Sb 5s": 0.04, "Sb 5p": 0.43}}, "ground_state": {"method": "r²SCAN", "program": "our DFT code", "energy_above_hull_meV_per_atom": 93, "magnetic_order": "none"}, "notes_on_the_results": {"notes": ["Within 1.5 eV of the Fermi level the density of states, per eV and atom and averaged over about 0.1 eV, is highest (0.82) at the lower end of that range. Within 1.5 eV of the Fermi level it is lowest (0.17) at the upper end of that range."]}, "run_times": {"this_property": ["Our DFT code, r²SCAN single point with density of states, 2 runs (10 atoms, 256 k-points, 1,372-point k-mesh for the density of states): 19 to 38 s each on 16 vCPUs.", "Of these, the runs added for the analysis of the shells (methods run: r²SCAN) used 10 vCPU-minutes.", "Of these, the runs added for the analysis of the Fermi level (methods run: r²SCAN) used 5.1 vCPU-minutes.", "A calculation may also rest on runs that weren't added for it."]}}